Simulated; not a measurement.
{"formula": "K2NaRhCl6", "space_group": "P-3m1", "property": "electric field gradients and quadrupole couplings", "method": {"name": "r²SCAN+rVV10", "program": "dft", "known_error": "In our tests on 74 crystals, 83 quadrupole couplings of various elements lay typically 10% from the measured ones, and within 25% four times in five, though small ones can be far off."}, "notes": ["The gradients are for atoms at rest. Vzz is the tensor's principal value of largest size. A coupling is the size of eQVzz/h, for the isotope's tabulated quadrupole moment Q (Stone, IAEA, INDC(NDS)-0833, 2021).", "The remaining notes are on the crystal's structure and ground state.", "In our tests on compounds of Rh, Ir, Pd, Pt or Au with oxygen or a halogen, the gap in r²SCAN+rVV10 was typically 30 to 50% narrower than HSE06's, which may itself be too wide."], "values": {"sites": {"K": {"Vzz_1e21_V_per_m2": 0.61, "asymmetry": 0.0, "isotope": "39K", "quadrupole_coupling_size_MHz": 0.89, "highest_NQR_line_MHz": 0.445}, "Na": {"Vzz_1e21_V_per_m2": -0.52, "asymmetry": 0.0, "isotope": "23Na", "quadrupole_coupling_size_MHz": 1.3, "highest_NQR_line_MHz": 0.648}, "Rh": {"Vzz_1e21_V_per_m2": 0.81, "asymmetry": 0.0}, "Cl": {"Vzz_1e21_V_per_m2": 17.8, "asymmetry": 0.04, "Vzz_axis": "towards a neighbouring Rh", "isotope": "35Cl", "quadrupole_coupling_size_MHz": 35.1, "highest_NQR_line_MHz": 17.5}}}, "structure": {"cell": {"a": 6.829, "c": 6.521}, "sites": [["K", "2d", "1/3", "2/3", 0.3266], ["Na", "1a", 0, 0, 0], ["Rh", "1b", 0, 0, 0.5], ["Cl", "6i", 0.1625, 0.8375, 0.7093]], "relaxed_in": "r²SCAN+rVV10", "starting_structure": "a calculated one, made by putting other elements into a structure from the Materials Project or the Crystallography Open Database and relaxing it with the learned potential PET-OMat"}, "ground_state": {"method": "r²SCAN+rVV10", "program": "dft", "energy_above_hull_meV_per_atom": 17, "magnetic_order": "none"}, "notes_on_the_results": {"notes": ["Among the atoms of Cl, Vzz lies along 3 different directions.", "By Löwdin's projections, Cl's p orbital along the axis of Vzz holds 1.64 electrons, and the two across it 1.95 each on average. These counts move charge from anions to cations, so they compare only between sites with like neighbours, and to about 0.03 electron. In our tests such counts followed large changes of a gradient, but not always those of about 10%."]}, "run_times": {"this_property": ["r²SCAN+rVV10 single point with electric field gradients (10 atoms, 180 k-points): 17 s on 4 vCPUs (Intel Xeon).", "r²SCAN+rVV10 single point (10 atoms, 180 k-points): 14 s on 4 vCPUs (Intel Xeon).", "Together these used 2.1 vCPU-minutes."]}}